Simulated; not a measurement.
{"formula": "BaS2", "space_group": "C2/c", "property": "phonon spectrum", "method": {"name": "harmonic phonons by finite displacements in r²SCAN+rVV10", "program": "The DFT code for the forces and phonopy 4.13 for the interpolation, with our own scripts for the force constants and sums", "known_error": "In our tests of r²SCAN on insulators without moments, the highest optical frequency at Γ, without any longitudinal shift, was typically 1.3% from the measured one (91 crystals) and the entropy at 298 K 1.2% (62), with nine in ten within about 6 and 4%, but one soft polar mode was 30% too low."}, "notes": ["The force constants are from frozen waves at 14 distinct wavevectors, on a superlattice that is at least 18 Å across.", "The LO–TO splitting is from Born charges and ε∞ found by perturbation theory with r²SCAN.", "The sums over the modes are given whether or not the crystal survives to each temperature, and leave out anharmonicity and thermal expansion.", "An instability between the calculated wavevectors could be missed, as could a weak one to a uniform strain.", "The Debye temperature is that of a Debye spectrum with the same mean frequency, and can lie far from the usual one, which rests on the sound waves.", "The dispersion's lines are in the reciprocal axes of the conventional cell, and run from Γ up to the wave that doubles the primitive cell. A point with * is interpolated, which is least sure for the lowest branches, and can make a real mode imaginary. At ζ = 0 the longitudinal modes have their shift for that direction.", "Wavevectors q are in the reciprocal axes of the conventional cell.", "The remaining notes are on the crystal's structure and ground state.", "The gap in r²SCAN+rVV10 is typically 20 to 30% too narrow, by our tests."], "caution": "The crystal's structure or ground state is in some doubt; see the notes after the results.", "values": {"has_imaginary_modes": false, "highest_frequency_cm-1": 476, "optical_frequencies_at_gamma_cm-1": [69, 83, 86, 110, 133, 153, 165, 166, 168, 174, 180, 182, 188, 470, 471], "frequencies_at_zone_boundary_cm-1": {"q = (0, 0, 1/2)": [30, 30, 61, 61, 83, 83, 104, 104, 164, 164, 175, 175, 181, 181, 207, 207, 470, 470], "q = (1, 0, 1/2)": [42, 42, 84, 84, 93, 93, 134, 134, 145, 145, 174, 174, 187, 187, 199, 199, 476, 476], "q = (1/2, 1/2, 1/2)": [47, 66, 67, 81, 83, 90, 116, 141, 148, 152, 156, 175, 177, 180, 190, 192, 471, 476], "q = (1, 0, 0)": [49, 50, 60, 69, 98, 118, 128, 140, 147, 148, 168, 175, 180, 192, 195, 203, 475, 476], "q = (1/2, 1/2, 0)": [54, 57, 74, 75, 87, 94, 111, 143, 146, 155, 156, 174, 177, 181, 187, 192, 471, 476]}, "dispersion_cm-1": {"(ζ, 0, 0)": {"ζ = 0": [0, 0, 0, 69, 83, 86, 116, 133, 153, 166, 168, 174, 180, 182, 188, 209, 470, 471], "ζ = 1/4*": [20, 21, 40, 73, 79, 96, 120, 124, 151, 161, 172, 177, 180, 183, 184, 208, 470, 472], "ζ = 1/2": [37, 39, 64, 78, 83, 104, 114, 129, 149, 155, 174, 176, 179, 185, 190, 206, 472, 474], "ζ = 3/4*": [47, 49, 61, 73, 98, 106, 124, 137, 148, 150, 168, 174, 180, 192, 199, 199, 474, 475], "ζ = 1": [49, 50, 60, 69, 98, 118, 128, 140, 147, 148, 168, 175, 180, 192, 195, 203, 475, 476]}, "(0, ζ, 0)": {"ζ = 0": [0, 0, 0, 69, 83, 99, 109, 133, 153, 165, 168, 174, 179, 180, 188, 215, 470, 471], "ζ = 1/4*": [27, 41, 62, 74, 81, 103, 107, 122, 150, 167, 167, 169, 176, 177, 184, 208, 471, 472], "ζ = 1/2": [53, 65, 69, 76, 84, 105, 123, 124, 146, 156, 163, 173, 176, 178, 181, 196, 472, 473], "ζ = 3/4*": [43, 47, 70, 87, 93, 107, 127, 138, 146, 149, 166, 175, 176, 181, 192, 201, 475, 475], "ζ = 1": [49, 50, 60, 69, 98, 118, 128, 140, 147, 148, 168, 175, 180, 192, 195, 203, 475, 476]}, "(0, 0, ζ)": {"ζ = 0": [0, 0, 0, 69, 83, 86, 110, 133, 160, 166, 168, 174, 180, 182, 188, 221, 470, 471], "ζ = 1/8*": [7, 13, 21, 66, 81, 89, 109, 129, 160, 165, 169, 174, 179, 185, 187, 220, 470, 471], "ζ = 1/4*": [15, 25, 41, 61, 76, 94, 108, 117, 161, 165, 171, 174, 179, 186, 192, 218, 470, 471], "ζ = 3/8*": [23, 32, 58, 61, 70, 98, 102, 107, 162, 164, 173, 175, 179, 183, 200, 213, 470, 471], "ζ = 1/2": [30, 30, 61, 61, 83, 83, 104, 104, 164, 164, 175, 175, 181, 181, 207, 207, 470, 470]}}, "density_of_states": {"bin_width_cm-1": 25, "percent_of_modes": [1, 7, 11, 11, 9, 10, 17, 21, 2, 0, 0, 0, 0, 0, 0, 0, 0, 0, 9, 2]}, "mean_frequency_cm-1": 167, "mean_frequency_by_element_cm-1": {"Ba": 88, "S": 206}, "debye_temperature_of_the_mean_frequency_K": 320, "widest_gap_cm-1": 248, "branch_groups": [{"branches": 16, "range_cm-1": [0, 222], "kinetic_energy_percent": {"S": 63, "Ba": 37}}, {"branches": 2, "range_cm-1": [470, 476], "kinetic_energy_percent": {"S": 100}}], "zero_point_energy_meV_per_atom": 31.1, "vibrational_free_energy_meV_per_atom": {"50 K": 30, "100 K": 25, "200 K": 3, "298 K": -30, "600 K": -173, "1000 K": -422}, "vibrational_entropy_J_per_K_mol_atoms": {"50 K": 5.2, "100 K": 14.2, "200 K": 27.6, "298 K": 36.5, "600 K": 53.3, "1000 K": 65.9}, "isochoric_heat_capacity_J_per_K_mol_atoms": {"50 K": 8.9, "100 K": 16.6, "200 K": 21.6, "298 K": 23.2, "600 K": 24.5, "1000 K": 24.8}, "isochoric_specific_heat_at_298_K_J_per_g_K": 0.345, "mean_on_site_force_constant_N_per_m": {"Ba": 77, "S": 110}, "rms_displacement_along_one_axis_at_298_K_Å": {"Ba": 0.118, "S": 0.128}, "rms_displacement_along_one_axis_at_0_K_Å": {"Ba": 0.042, "S": 0.059}, "rms_displacement_by_axis_at_298_K_Å": {"Ba": {"a": 0.12, "b": 0.122, "c": 0.116}, "S": {"a": 0.119, "b": 0.132, "c": 0.13}}}, "measured": ["Measured on BaS2 (C2/c): highest zone-centre phonon 474 cm⁻¹ (nanostructure, Raman)."], "structure": {"cell": {"a": 9.302, "b": 4.739, "c": 9.03, "beta": 118.32}, "sites": [["Ba", "4e", 0, 0.1437, 0.25], ["S", "8f", 0.1612, 0.353, 0.0221]], "relaxed_in": "r²SCAN+rVV10", "starting_structure": "a measured one from the Crystallography Open Database"}, "ground_state": {"method": "r²SCAN+rVV10", "program": "dft", "energy_above_hull_meV_per_atom": 6, "magnetic_order": "none"}, "notes_on_the_results": {"notes": ["The optical frequencies at Γ are without the shift of the longitudinal modes, which takes none above the highest.", "The zone's boundary is listed only where a wave doubles the cell. The softest mode there has 75% of its kinetic energy on Ba and 25% on S. Ba moves furthest.", "The remaining notes are on the crystal's structure and ground state.", "Learned potentials relaxed some other structures of this formula and put them higher, and DFT didn't calculate them, so one may still be lower."]}, "run_times": {"this_property": ["r²SCAN+rVV10 single point, 11 runs (6 atoms, 192 k-points): 13 to 19 s each on 4 vCPUs (AMD EPYC), summing to 3.1 min.", "r²SCAN+rVV10 single point, 89 runs: from 7 s (12 atoms, 96 k-points) to 25 s (24 atoms, 48 k-points) on 16 vCPUs, summing to 24 min.", "r²SCAN DFPT permittivity and Born charges with their ground state (6 atoms, 98 k-points, further k-points of its own for the field's response): 14 s on 16 vCPUs (AMD EPYC).", "phonopy, phonon spectrum and thermal properties from given force constants (6 atoms): 3 s on 4 vCPUs (AMD EPYC).", "phonopy, phonon density of states from given force constants (6 atoms): 2 s on 4 vCPUs (AMD EPYC).", "phonopy, phonon dispersion from given force constants (6 atoms): 2 s on 4 vCPUs (AMD EPYC).", "Together these used 6.8 vCPU-hours."]}}